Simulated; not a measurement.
{"formula": "Ni9Zn2Sn", "space_group": "P4/mmm", "property": "magnetocrystalline anisotropy and orbital moments", "method": {"name": "r²SCAN with spin–orbit coupling, in the projected form, by second variation, summed by tetrahedra, without the spins' canting", "program": "dft", "known_error": "On 20 ferromagnetic metals in our tests, given their measured structures and orders, it had the measured easy direction for 16 and the anisotropy constant within a factor of two for 10, but another order can reverse its sign. r²SCAN has no unique form for spins that can tilt. On 60 random magnets with small cells, in the DFT code but with smearing, older PAW data and coarser k-meshes, the spin–orbit part in its multicollinear form, which we trust less, differed from the projected form's by a median of 21%, and had the other sign for 6."}, "notes": ["These values belong to the calculated collinear order, which may well not be the real one, and another order would have others.", "The anisotropy field is 2K/M, the magnetic hardness is √(K/μ₀M²), and the bound on the energy product is for a coercivity as large as that field.", "The anisotropy is for 0 K, and includes the dipolar energy. We haven't tested the orbital moments against measurements.", "An element's sites are numbered as they come in the structure.", "The remaining notes are on the crystal's structure and ground state.", "r²SCAN can give a metal moments that are too large, or that the real one lacks, and can choose the wrong order."], "caution": "The crystal's structure or ground state is in some doubt; see the notes after the results.", "values": {"anisotropy_constant_MJ_per_m3": 0.32, "anisotropy_energy_meV_per_magnetic_atom": 0.034, "easy_axis": "c", "direction_is_clear_of_the_k_point_error": true, "anisotropy_field_T": 2.8, "magnetic_hardness_parameter": 2.22, "bound_on_the_energy_product_kJ_per_m3": 16, "spin_magnetisation_T": 0.29, "orbital_moments_μB": {"spins along c": {"Ni1": 0.009, "Ni2": 0.031, "Ni3": 0.047, "Ni4": 0.023}, "spins along a": {"Ni1": 0.014, "Ni2": 0.034, "Ni3": 0.038, "Ni4": 0.025}}}, "structure": {"cell": {"a": 3.615, "c": 10.605}, "sites": [["Ni", "1a", 0, 0, 0], ["Ni", "2e", 0, 0.5, 0.5], ["Ni", "2g", 0, 0, 0.338], ["Ni", "4i", 0, 0.5, 0.1781], ["Zn", "2h", 0.5, 0.5, 0.3398], ["Sn", "1c", 0.5, 0.5, 0]], "relaxed_in": "r²SCAN", "starting_structure": "a calculated one from the Alexandria database"}, "ground_state": {"method": "r²SCAN", "program": "dft", "energy_above_hull_meV_per_atom": 26, "magnetic_order": "ferromagnetic", "kind_of_order_is_decided_in_this_method": false}, "notes_on_the_results": {"notes": ["Spin–orbit coupling is added to the collinear state by second variation. In r²SCAN the spin moments within atomic spheres are Ni1 0.20, Ni2 0.52, Ni3 0.57, Ni4 0.38 μB.", "The easy axis is c. Spins at right angles to it, along a, cost 0.0344 meV per magnetic atom more, so K = 0.318 MJ/m³, to within about 0.064 from the k-points and how they are summed.", "In meV per magnetic atom, the energy along a less that along c is made of +0.0207 from spin–orbit coupling in second variation with smearing, +0.0138 from removing the smearing and −0.0002 from the dipolar fields between the atoms (without a sample's shape). Half the change in each element's spin–orbit energy is Ni +0.0208, Zn +0.0003, Sn −0.0011. That splits what two elements cause together equally between them, and would add up to the first part if second order were exact. The shares leave out what removing the smearing adds, so they are at best a rough guide to which element causes the anisotropy.", "Orbital moments are means over a site's atoms, projected on orthogonalised (Löwdin) atomic orbitals, in second variation, and positive where parallel to the atom's spin.", "The dipolar part is summed over the spin density of the run without spin–orbit coupling. It leaves out each atom's field on itself, taking an atom to be all the points that lie nearest to it.", "In its projected form, r²SCAN sees the spin density only along the direction that is being tested, so a tilt of the spins away from that direction has no exchange field. Symmetry lets the spins cant when they lie along some of these directions. The projected form leaves out the energy of that canting, which can exceed the whole anisotropy, and reverse its sign.", "The finest k-mesh has 7,776 points. The directions' energies are summed on it by tetrahedra, which have no smearing but converge more slowly with the k-mesh. The density, the spin and orbital moments and the elements' shares have a Gaussian smearing of 0.1 eV. The PAW data and the cutoff, of 528 eV, are the defaults of the DFT code.", "The remaining notes are on the crystal's structure and ground state.", "The magnetic order is undecided, since the lowest states are too close to rank with confidence."]}, "run_times": {"this_property": ["r²SCAN single point (12 atoms, 288 k-points, spin-polarised): 31 s on 4 vCPUs (Intel Xeon).", "NumPy and SciPy, dipolar sum over the spin density: 6 s on 4 vCPUs (Intel Xeon).", "r²SCAN single point with force-theorem magnetic anisotropy, continued from the converged state, 2 runs (12 atoms, 288 k-points, spin-polarised): 5.3 min (2,304-point k-mesh for the non-self-consistent bands) and 11 min (7,776-point k-mesh for the non-self-consistent bands) on 4 vCPUs (Intel Xeon).", "Together these used 69 vCPU-minutes."]}}